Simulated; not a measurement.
{"material": "amorphous SiO₂/largely crystalline HfO₂ with an oxide layer of 75% Nb and 25% Ac", "family": "dipole layers between amorphous silica and largely crystalline hafnia", "design": {"dopant": "Ac", "codopant": "Nb", "share": 75}, "added_cations_1e14_per_cm2": {"Ac": 1.81, "Nb": 5.44}, "method": "Learned potentials made this structure. NEP89 quenched the two films, and PET-MAD relaxed them, and then, with every mass set to 25 u, melted the middle of the stack at 5000 K, held it at 3200 K for 4.5 ps, cooled it to 1400 K in 9 ps and then to 100 K, and relaxed it. r²SCAN at 500 eV (PAW, Γ point, dipole correction) then relaxed it for up to 12 steps, towards 0.12 eV/Å. Atoms tagged 0 stayed where the potentials put them, and those tagged 2 moved as one body. The undoped stacks' and crystalline oxides' values were calculated beforehand in the DFT code, with the same PAW files. A threshold shift is the vacuum step of a blank, which is the same stack with a layer of HfO₂, less this stack's.", "check_against_measurements": "This method missed its check: for six elements, differences between mean shifts were 0.32 V off, where 0.25 was allowed and predicting no change gives 0.44. That supports a large change's direction, and not its size. The other quantities are unchecked. No measured shift was compared for Ac. No measured shift was compared for Nb.", "limits": "There is no silicon channel, gate metal or fixed charge, and the layer was put at the interface by hand. The potentials have no explicit long-range electrostatics. PET-MAD's energies favour large dipoles more than r²SCAN's do, so it probably exaggerates differences between layers. The slab's free faces can set its gap. The melt's height is fixed by an assumed volume for each oxide, which the added thickness mostly repeats.", "note": "This is one small glass. Its step scatters from glass to glass by 0.6 to 1.2 V, depending on the layer, so only the mean of many is a prediction. A state's shares are as the DFT code divides it among the atoms, and another division would give other shares.", "zero_of_the_shifts": "The blank only adds HfO₂ to HfO₂, which should shift nothing, yet its vacuum step lies 0.26 ± 0.05 V from that of the stack with no layer, for an unknown cause. So the zero of these shifts is unsure by about that much, and those from the blank were mostly more negative than the measured ones. This layer's mean shift is negative from the blank and positive from the stack with no layer, so the calculation doesn't show which way it moves a threshold.", "threshold_shift_of_all_cells_V": {"mean": -0.181, "standard_error": 0.074, "cells": 128, "mean_from_the_stack_with_no_layer": 0.084}, "r2SCAN": {"vacuum_step_hafnia_less_silica_eV": -0.885, "slab_gap_eV": 3.273, "highest_filled_state_shares": {"Si": 0.0, "O": 0.96, "Hf": 0.03, "Nb": 0.02, "Ac": 0.0}, "lowest_empty_state_shares": {"Si": 0.01, "O": 0.34, "Hf": 0.07, "Nb": 0.59, "Ac": 0.0}, "threshold_shift_V": -0.511, "largest_force_left_eV_per_angstrom": 0.06, "dopants": {"Ac": {"effective_coordination_number": 5.93, "oxygen_bond_angstrom": 2.524, "share_of_its_oxygens_on_Si": 0.0, "share_of_its_oxygens_on_Hf": 0.58}, "Nb": {"effective_coordination_number": 4.49, "oxygen_bond_angstrom": 1.905, "share_of_its_oxygens_on_Si": 0.07, "share_of_its_oxygens_on_Hf": 0.75}}, "Si_O_Si_bridges": 46, "oxygens_on_one_Si": 4, "O_O_bonds": 0}, "structure_from_the_learned_potentials": {"cell_angstrom": [10.5, 10.5, 30.0], "elements": "Si O O Si O O O O O O O O O O Si O O O O Si O Si O Si O O O Si O O Si O Si Si O O O O O Si O O Si Si Si Si Si O O O O O O Si Si O O O Si Si Si Si O O O O O O Si Si O O O O Hf O O Hf Hf O O Hf O O O O O Hf Hf O O Hf Hf O O Hf O O O O O Hf O O O Hf Hf Hf O O Hf O O O Hf O O O O O O O O Hf O Hf Hf Hf Hf O O O O O O O O Hf Hf Hf Hf O O O O O O Nb O O Nb Nb O O O Nb O Nb Ac O O O O Nb O O O O O Ac", "tags": "10011111001101001000000010101101100110010001010000011001001111001111100122122122222111111222112121112121222112121222112211221121211122121222111111111111111111111111111111", "positions_angstrom": [[5.805, 4.496, 9.718], [6.033, 1.217, 6.473], [3.886, 8.082, 8.789], [3.591, 4.677, 11.968], [0.898, 1.825, 11.882], [0.375, 6.952, 12.027], [10.172, 0.666, 9.848], [6.503, 3.118, 9.141], [4.447, 2.524, 8.199], [1.002, 2.716, 5.436], [3.074, 3.232, 12.531], [7.467, 2.016, 11.297], [8.086, 0.843, 8.158], [1.538, 7.609, 9.916], [3.244, 1.565, 8.729], [6.092, 9.52, 8.005], [2.341, 5.488, 11.366], [9.304, 9.105, 8.207], [6.905, 5.936, 6.201], [1.547, 9.244, 6.04], [5.449, 5.414, 8.452], [9.769, 4.477, 8.668], [0.288, 3.91, 7.568], [2.596, 6.413, 6.163], [6.673, 10.25, 12.561], [10.462, 9.365, 5.76], [7.983, 9.996, 10.389], [6.982, 0.121, 7.175], [4.392, 5.382, 13.227], [4.552, 4.427, 10.704], [2.14, 1.703, 6.051], [5.954, 4.883, 15.573], [5.63, 9.076, 12.118], [4.805, 9.402, 8.976], [7.857, 9.764, 6.107], [9.119, 3.291, 9.549], [2.066, 8.654, 13.435], [8.753, 5.523, 7.978], [1.642, 5.239, 5.565], [2.511, 1.905, 11.791], [5.622, 3.816, 6.3], [9.032, 7.354, 6.144], [8.516, 5.862, 6.414], [7.788, 0.474, 11.685], [4.952, 2.414, 6.649], [10.5, 0.562, 11.452], [9.152, 8.893, 6.572], [4.192, 6.049, 6.143], [2.104, 0.169, 5.499], [2.278, 7.878, 5.458], [9.487, 4.816, 5.553], [2.889, 1.969, 10.226], [0.611, 9.594, 11.615], [5.515, 5.344, 6.816], [2.284, 7.912, 8.54], [5.207, 9.356, 10.57], [2.138, 6.531, 7.718], [2.01, 1.713, 7.687], [8.948, 10.38, 9.136], [0.643, 8.405, 12.713], [1.072, 6.273, 10.726], [7.68, 3.215, 10.25], [3.814, 0.082, 8.567], [1.738, 9.137, 7.643], [0.14, 5.33, 9.808], [9.206, 0.604, 12.444], [7.124, 4.708, 10.747], [1.623, 3.752, 18.298], [3.113, 9.897, 13.582], [0.465, 4.179, 5.978], [3.65, 2.209, 5.701], [4.5, 9.165, 13.245], [7.063, 10.148, 24.498], [1.815, 3.137, 24.515], [6.588, 8.43, 16.884], [1.816, 10.142, 24.503], [4.259, 6.634, 24.564], [1.331, 8.56, 20.454], [5.688, 3.137, 23.024], [9.503, 3.141, 24.561], [7.063, 3.145, 24.491], [0.443, 10.143, 23.031], [9.504, 6.644, 24.555], [0.716, 2.906, 20.876], [8.031, 9.171, 18.146], [5.892, 10.024, 20.846], [3.178, 3.502, 20.49], [6.652, 1.527, 20.389], [7.457, 8.789, 20.052], [1.815, 6.644, 24.514], [4.259, 3.132, 24.559], [0.445, 3.144, 23.04], [2.215, 0.697, 16.744], [7.781, 6.713, 16.933], [9.828, 4.892, 22.746], [4.272, 9.566, 19.491], [1.852, 8.39, 22.552], [2.679, 8.367, 18.945], [3.078, 6.07, 20.365], [9.402, 4.838, 16.969], [7.1, 8.392, 22.546], [1.356, 4.902, 20.167], [9.826, 8.393, 22.74], [0.645, 6.703, 20.995], [1.854, 4.895, 22.558], [8.358, 8.392, 24.128], [3.107, 1.385, 24.137], [9.836, 1.534, 20.155], [5.881, 6.122, 20.807], [7.101, 4.9, 22.542], [2.576, 1.569, 20.509], [4.258, 10.135, 24.562], [5.785, 8.336, 18.837], [9.504, 10.142, 24.554], [8.354, 1.392, 24.125], [7.098, 1.393, 22.54], [1.246, 4.36, 15.666], [10.472, 8.338, 18.979], [9.827, 1.396, 22.741], [4.572, 1.386, 22.74], [7.851, 2.834, 16.142], [4.001, 10.19, 17.569], [4.577, 4.888, 22.749], [3.107, 8.384, 24.137], [9.718, 4.935, 19.682], [7.779, 4.826, 20.47], [8.355, 4.892, 24.128], [9.034, 7.375, 15.079], [5.689, 10.138, 23.029], [10.39, 7.253, 16.494], [6.844, 1.668, 18.382], [2.889, 7.155, 16.313], [1.851, 1.397, 22.552], [4.575, 8.386, 22.746], [0.43, 10.345, 20.914], [7.065, 6.644, 24.508], [8.334, 2.814, 20.643], [0.446, 6.643, 23.037], [5.694, 6.638, 23.034], [3.11, 4.886, 24.142], [9.54, 6.59, 18.432], [3.998, 2.269, 16.646], [2.991, 0.122, 14.988], [3.013, 10.049, 20.906], [6.25, 10.499, 16.402], [9.994, 8.492, 13.814], [8.013, 8.945, 15.498], [5.261, 1.182, 17.453], [1.864, 1.062, 18.785], [9.75, 2.04, 18.286], [1.583, 7.811, 17.351], [0.356, 3.53, 17.016], [7.148, 4.502, 18.563], [4.551, 4.894, 18.326], [6.198, 7.559, 12.409], [6.003, 6.355, 13.911], [0.642, 1.809, 16.129], [7.447, 4.501, 16.733], [8.89, 0.522, 16.639], [7.833, 6.033, 14.11], [4.608, 1.199, 19.469], [5.582, 7.486, 15.253], [1.074, 9.602, 16.795], [4.508, 4.946, 20.135], [3.06, 0.544, 12.418], [5.85, 3.376, 20.87], [1.135, 6.16, 18.378], [8.215, 6.924, 20.001], [8.289, 0.174, 20.299], [3.518, 4.794, 16.203]]}, "structure_after_r2SCAN": {"cell_angstrom": [10.5, 10.5, 30.0], "elements": "Si O O Si O O O O O O O O O O Si O O O O Si O Si O Si O O O Si O O Si O Si Si O O O O O Si O O Si Si Si Si Si O O O O O O Si Si O O O Si Si Si Si O O O O O O Si Si O O O O Hf O O Hf Hf O O Hf O O O O O Hf Hf O O Hf Hf O O Hf O O O O O Hf O O O Hf Hf Hf O O Hf O O O Hf O O O O O O O O Hf O Hf Hf Hf Hf O O O O O O O O Hf Hf Hf Hf O O O O O O Nb O O Nb Nb O O O Nb O Nb Ac O O O O Nb O O O O O Ac", "tags": "10011111001101001000000010101101100110010001010000011001001111001111100122122122222111111222112121112121222112121222112211221121211122121222111111111111111111111111111111", "positions_angstrom": [[5.787, 4.445, 9.682], [6.033, 1.217, 6.473], [3.886, 8.082, 8.789], [3.524, 4.595, 11.852], [0.851, 1.785, 11.901], [0.325, 6.897, 11.988], [10.145, 0.674, 9.848], [6.538, 3.115, 9.064], [4.447, 2.524, 8.199], [1.002, 2.716, 5.436], [3.023, 3.178, 12.486], [7.408, 1.99, 11.242], [8.086, 0.843, 8.158], [1.529, 7.619, 9.911], [3.244, 1.565, 8.729], [6.092, 9.52, 8.005], [2.296, 5.416, 11.239], [9.304, 9.105, 8.207], [6.905, 5.936, 6.201], [1.547, 9.244, 6.04], [5.449, 5.414, 8.452], [9.769, 4.477, 8.668], [0.288, 3.91, 7.568], [2.596, 6.413, 6.163], [6.63, 10.248, 12.556], [10.462, 9.365, 5.76], [7.965, 9.975, 10.378], [6.982, 0.121, 7.175], [4.272, 5.365, 13.071], [4.504, 4.295, 10.614], [2.14, 1.703, 6.051], [5.662, 4.863, 15.417], [5.584, 9.068, 12.119], [4.805, 9.402, 8.976], [7.857, 9.764, 6.107], [9.122, 3.295, 9.558], [2.02, 8.572, 13.318], [8.753, 5.523, 7.978], [1.642, 5.239, 5.565], [2.455, 1.852, 11.753], [5.622, 3.816, 6.3], [9.032, 7.354, 6.144], [8.516, 5.862, 6.414], [7.736, 0.458, 11.663], [4.952, 2.414, 6.649], [10.442, 0.541, 11.455], [9.152, 8.893, 6.572], [4.192, 6.049, 6.143], [2.104, 0.169, 5.499], [2.278, 7.878, 5.458], [9.487, 4.816, 5.553], [2.812, 1.983, 10.19], [0.496, 9.551, 11.589], [5.515, 5.344, 6.816], [2.284, 7.912, 8.54], [5.193, 9.38, 10.564], [2.138, 6.531, 7.718], [2.01, 1.713, 7.687], [8.936, 10.373, 9.138], [0.559, 8.352, 12.678], [1.045, 6.27, 10.688], [7.67, 3.201, 10.224], [3.814, 0.082, 8.567], [1.738, 9.137, 7.643], [0.106, 5.352, 9.772], [9.143, 0.618, 12.432], [7.071, 4.668, 10.739], [1.324, 3.686, 18.109], [3.016, 9.854, 13.484], [0.465, 4.179, 5.978], [3.65, 2.209, 5.701], [4.452, 9.189, 13.239], [6.69, 10.095, 24.325], [1.442, 3.084, 24.342], [6.302, 8.392, 16.729], [1.442, 10.089, 24.33], [3.885, 6.581, 24.391], [1.006, 8.515, 20.29], [5.314, 3.084, 22.851], [9.129, 3.088, 24.388], [6.689, 3.091, 24.318], [0.069, 10.089, 22.858], [9.131, 6.591, 24.382], [0.361, 2.84, 20.701], [7.732, 9.116, 17.993], [5.538, 9.978, 20.682], [2.828, 3.439, 20.335], [6.3, 1.478, 20.206], [7.113, 8.743, 19.878], [1.442, 6.591, 24.341], [3.885, 3.079, 24.386], [0.071, 3.09, 22.867], [1.87, 0.644, 16.578], [7.498, 6.667, 16.793], [9.454, 4.839, 22.573], [3.935, 9.519, 19.331], [1.478, 8.337, 22.379], [2.379, 8.283, 18.81], [2.743, 6.0, 20.207], [9.091, 4.786, 16.847], [6.726, 8.338, 22.374], [1.026, 4.847, 19.996], [9.452, 8.34, 22.567], [0.297, 6.657, 20.824], [1.481, 4.841, 22.386], [7.984, 8.339, 23.956], [2.734, 1.332, 23.964], [9.477, 1.473, 19.987], [5.522, 6.087, 20.643], [6.728, 4.847, 22.369], [2.215, 1.514, 20.344], [3.885, 10.081, 24.389], [5.462, 8.314, 18.653], [9.131, 10.089, 24.381], [7.981, 1.339, 23.952], [6.725, 1.34, 22.367], [0.899, 4.219, 15.478], [10.188, 8.295, 18.806], [9.453, 1.342, 22.568], [4.198, 1.332, 22.567], [7.507, 2.834, 15.955], [3.652, 10.142, 17.412], [4.203, 4.835, 22.576], [2.734, 8.331, 23.964], [9.391, 4.882, 19.533], [7.462, 4.784, 20.315], [7.981, 4.839, 23.956], [8.803, 7.343, 14.949], [5.315, 10.085, 22.856], [10.1, 7.18, 16.381], [6.51, 1.572, 18.192], [2.598, 7.083, 16.161], [1.478, 1.344, 22.379], [4.201, 8.333, 22.573], [0.086, 10.297, 20.749], [6.691, 6.59, 24.335], [7.977, 2.761, 20.469], [0.072, 6.59, 22.864], [5.32, 6.585, 22.861], [2.737, 4.832, 23.969], [9.238, 6.554, 18.294], [3.641, 2.211, 16.479], [2.74, 0.134, 14.831], [2.673, 10.0, 20.746], [5.902, 10.43, 16.216], [9.895, 8.434, 13.757], [7.744, 8.886, 15.333], [4.906, 1.118, 17.271], [1.532, 0.987, 18.618], [9.417, 2.006, 18.13], [1.307, 7.742, 17.211], [0.02, 3.448, 16.868], [6.833, 4.457, 18.426], [4.234, 4.816, 18.162], [6.131, 7.551, 12.367], [5.839, 6.286, 13.832], [0.28, 1.706, 15.973], [7.149, 4.494, 16.593], [8.484, 0.542, 16.423], [7.661, 5.916, 14.053], [4.274, 1.15, 19.292], [5.33, 7.434, 15.12], [0.836, 9.499, 16.601], [4.176, 4.876, 19.967], [3.012, 0.455, 12.27], [5.489, 3.317, 20.708], [0.823, 6.09, 18.243], [7.888, 6.885, 19.85], [7.934, 0.126, 20.144], [3.183, 4.713, 16.026]]}, "run_times": ["melt and quench of 2 cells with the learned potential PET-MAD, 64 runs (170 atoms): 3,037 to 6,193 s each on 4 vCPUs (AMD EPYC, Intel Xeon).", "r²SCAN relaxation, 128 runs (170 atoms): 350 to 2,711 s each on 16 vCPUs (AMD EPYC, Intel Xeon).", "HSE06 single point, 4 runs (170 atoms): 1,071 to 3,193 s each on 16 vCPUs (AMD EPYC, Intel Xeon)."]}